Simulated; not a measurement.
{"formula": "TaVW2S8", "space_group": "Pmm2", "property": "relaxed structure and formation energy", "method": {"name": "r²SCAN+rVV10", "program": "our DFT code", "known_error": "On layered crystals in our tests, it missed measured formation enthalpies by 0.08 eV per atom and volumes by 1.9% on average. Its competing phases and elements may have used any of our builds. Put on one zero, their energies agreed within 0.13 meV per atom in nine of ten, but about one magnetic run in fifty ended in another state."}, "notes": ["A learned potential took the relaxation's first steps, and DFT finished it. No distortion of lower symmetry was looked for, except any that an order of spins or orbitals brings, so the crystal may be unstable against one.", "The values with spin–orbit coupling rest on a further run, with no atom moved and the spins started along c. All the others leave it out. In our tests on six compounds, our DFT code and VASP differed by 0.01 eV per atom on average in the coupling's effect on the formation energy.", "The hull is built from a list of measured and predicted phases of these elements, in the same method. Most of those were relaxed by a learned potential and then loosely by DFT, which in a few left the potential's cell as it was.", "In our tests the cohesive energies of 22 transition metals missed by 0.4 eV per atom on average, and a compound carries its elements' errors in proportion.", "The states at the Fermi level are averaged over about 0.1 eV.", "A label such as W1 counts that element's sites, in the structure's order.", "The formation energy is relative to bcc Ta, bcc V, bcc W and orthorhombic S₈.", "Our list of phases has no other structure of this formula, so none was compared.", "Without a U, r²SCAN+rVV10 can turn an insulating sulfide or selenide with moments into a metal, as r²SCAN did GaV₄S₈ in our tests, though most such metals had no gap in HSE06 either.", "r²SCAN+rVV10 can give a metal moments that are too large, or that the real one lacks, and can choose the wrong order."], "caution": "Some of these results are doubtful; see the notes after them.", "values": {"formation_energy_eV_per_atom": -0.998, "energy_above_hull_meV_per_atom": 40, "cohesive_energy_eV_per_atom": 5.55, "band_gap_eV": 0.0, "states_at_fermi_level_per_eV_per_atom": 0.28, "unenhanced_sommerfeld_coefficient_mJ_per_K2_per_mol_of_atoms": 0.67, "density_g_per_cm3": 6.47, "volume_Å3_per_atom": 18.32, "magnetic_order": "antiferromagnetic", "kind_of_order_is_decided_in_this_method": false, "net_moment_μB_per_formula_unit": 0.0, "formation_energy_with_spin_orbit_eV_per_atom": -0.988, "band_gap_with_spin_orbit_eV": 0.0, "states_at_fermi_level_with_spin_orbit_per_eV_per_atom": 0.3, "dimensions_of_bonding": 2, "is_polar": true, "nearest_neighbours_Å": {"V–S": 2.36, "W–S": 2.39, "Ta–S": 2.43}, "neighbours": {"Ta": "6 S (4 at 2.43 and 2 at 2.46 Å), 4 W (2 at 3.18 and 2 at 3.26 Å) and 2 Ta at 3.21 Å [TaS₆ trigonal prism]", "V": "6 S (4 at 2.36 and 2 at 2.41 Å), 4 W (2 at 3.14 and 2 at 3.30 Å) and 2 V at 3.21 Å [VS₆ trigonal prism]", "W1": "6 S (2 at 2.39 and 4 at 2.41 Å), 4 V (2 at 3.14 and 2 at 3.30 Å) and 2 W at 3.21 Å [WS₆ trigonal prism]", "W2": "6 S at 2.41 Å, 4 Ta (2 at 3.18 and 2 at 3.26 Å) and 2 W at 3.21 Å [WS₆ trigonal prism]", "S1": "2 W at 2.41 Å and 1 Ta at 2.46 Å", "S2": "2 V at 2.36 Å and 1 W at 2.39 Å", "S3": "1 W at 2.41 Å and 2 Ta at 2.43 Å", "S4": "1 V at 2.41 Å and 2 W at 2.41 Å"}, "lowest_mixture_of_other_formulas": [{"formula": "WS2", "space_group": "P6_3/mmc", "share_of_atoms": 0.5, "formation_energy_eV_per_atom": -0.916, "structure_is_from": "the Materials Project"}, {"formula": "Ta2VS6", "space_group": "C2/m", "share_of_atoms": 0.281, "formation_energy_eV_per_atom": -1.189, "structure_is_from": "Alexandria"}, {"formula": "V5S8", "space_group": "C2/m", "share_of_atoms": 0.135, "formation_energy_eV_per_atom": -1.218, "structure_is_from": "the Materials Project"}, {"formula": "TaS3", "space_group": "P2_1/m", "share_of_atoms": 0.083, "formation_energy_eV_per_atom": -0.964, "structure_is_from": "the Materials Project"}], "energy_above_that_mixture_meV_per_atom": 40}, "structure": {"cell": {"a": 3.211, "b": 12.263, "c": 5.581}, "sites": [["Ta", "1a", 0, 0, 0], ["V", "1d", 0.5, 0.5, 0.1531], ["W", "1b", 0, 0.5, 0.6701], ["W", "1c", 0.5, 0, 0.492], ["S", "2g", 0, 0.126, 0.6582], ["S", "2g", 0, 0.377, 0.0013], ["S", "2h", 0.5, 0.1286, 0.1657], ["S", "2h", 0.5, 0.3776, 0.4916]], "relaxed_in": "r²SCAN+rVV10", "before_relaxation": {"source": "a calculated one, made by putting other elements into a structure from the Materials Project or the Crystallography Open Database and relaxing it with the learned potential PET-OMat", "space_group": "Pmm2", "cell": {"a": 3.219, "b": 13.427, "c": 5.612}, "sites": [["Ta", "1a", 0, 0, 0], ["V", "1d", 0.5, 0.5, 0.1607], ["W", "1b", 0, 0.5, 0.6649], ["W", "1c", 0.5, 0, 0.4947], ["S", "2g", 0, 0.1159, 0.6612], ["S", "2g", 0, 0.3883, 0.0016], ["S", "2h", 0.5, 0.1182, 0.1684], ["S", "2h", 0.5, 0.3869, 0.4909]]}}, "notes_on_the_results": {"notes": ["Through its 6 S, Ta shares edges with 2 Ta and 4 W. Through its 6 S, V shares edges with 2 V and 4 W. Through its 6 S, W1 shares edges with 4 V and 2 W. Through its 6 S, W2 shares edges with 4 Ta and 2 W.", "The strongest bonds, judged by their lengths, form layers, and the shortest contact between those is S–S at 3.56 Å.", "The magnetic order is undecided, since the lowest states are too close to rank with confidence."]}, "run_times": {"relaxation_and_ground_state": ["Our DFT code, r²SCAN+rVV10 single point, 18 runs: from 12 s (12 atoms, 160 k-points, light settings) to 4.9 min (48 atoms, 40 k-points, spin-polarised, light settings) on 4 vCPUs, summing to 25 min.", "Our DFT code, r²SCAN+rVV10 single point, 2 runs (spin-polarised, light settings): 11 s (12 atoms, 160 k-points) and 97 s (24 atoms, 80 k-points) on 16 vCPUs.", "Our DFT code, r²SCAN+rVV10 relaxation, 2 runs (12 atoms, spin-polarised): 77 s (180 k-points, 5 steps) and 3.1 min (160 k-points, 8 steps) on 4 vCPUs.", "Our DFT code, r²SCAN+rVV10 relaxation, 2 runs (spin-polarised, 4 steps): 5 s (12 atoms, 396 k-points) and 8 s (24 atoms, 192 k-points) on one H100 GPU.", "Our DFT code, r²SCAN+rVV10 relaxation, 3 runs (spin-polarised): from 49 s (12 atoms, 384 k-points, 4 steps) to 63 s (24 atoms, 192 k-points, 5 steps) on 16 vCPUs, summing to 2.9 min.", "Our DFT code, r²SCAN+rVV10 single point (24 atoms, 80 k-points, spin-polarised, light settings): 69 s on 16 vCPUs (AMD EPYC).", "Our DFT code, r²SCAN+rVV10 single point (24 atoms, 80 k-points, spin-polarised, light settings): 2.9 min on 4 vCPUs (Intel Xeon 6975P-C).", "Our DFT code, r²SCAN+rVV10 relaxation (24 atoms, 108 k-points, spin-polarised, 9 steps): 6.1 min on 16 vCPUs (AMD EPYC).", "Our DFT code, r²SCAN+rVV10 single point with band energies (24 atoms, 192 k-points, bands at 129 k-points, spin-polarised): 2.3 min on 16 vCPUs (Intel Xeon).", "Our DFT code, r²SCAN+rVV10 single point with density of states (24 atoms, 48 k-points, 384-point k-mesh for the density of states, spin-polarised): 2.4 min on 4 vCPUs (AMD EPYC 9R45).", "Our DFT code, r²SCAN+rVV10+SOC single point with density of states (24 atoms, 48 k-points, 384-point k-mesh for the density of states): 15 min on 16 vCPUs (Intel Xeon).", "Together these used 10 vCPU-hours and 13 s of an H100."]}}